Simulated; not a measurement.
{"material": "amorphous SiO₂/largely crystalline HfO₂ with an oxide layer of 50% In and 50% Li", "family": "dipole layers between amorphous silica and largely crystalline hafnia", "design": {"dopant": "Li", "codopant": "In", "share": 50}, "added_cations_1e14_per_cm2": {"In": 3.63, "Li": 3.63}, "method": "Learned potentials made this structure. NEP89 quenched the two films, and PET-MAD relaxed them, and then, with every mass set to 25 u, melted the middle of the stack at 5000 K, held it at 3200 K for 4.5 ps, cooled it to 1400 K in 9 ps and then to 100 K, and relaxed it. r²SCAN at 500 eV (PAW, Γ point, dipole correction) then relaxed it for up to 12 steps, towards 0.12 eV/Å. Atoms tagged 0 stayed where the potentials put them, and those tagged 2 moved as one body. The undoped stacks' and crystalline oxides' values were calculated beforehand in the DFT code, with the same PAW files. A threshold shift is the vacuum step of a blank, which is the same stack with a layer of HfO₂, less this stack's.", "check_against_measurements": "This method missed its check: for six elements, differences between mean shifts were 0.32 V off, where 0.25 was allowed and predicting no change gives 0.44. That supports a large change's direction, and not its size. The other quantities are unchecked. No measured shift was compared for In. No measured shift was compared for Li.", "limits": "There is no silicon channel, gate metal or fixed charge, and the layer was put at the interface by hand. The potentials have no explicit long-range electrostatics. PET-MAD's energies favour large dipoles more than r²SCAN's do, so it probably exaggerates differences between layers. The slab's free faces can set its gap. The melt's height is fixed by an assumed volume for each oxide, which the added thickness mostly repeats.", "note": "This is one small glass. Its step scatters from glass to glass by 0.6 to 1.2 V, depending on the layer, so only the mean of many is a prediction. A state's shares are as the DFT code divides it among the atoms, and another division would give other shares.", "zero_of_the_shifts": "The blank only adds HfO₂ to HfO₂, which should shift nothing, yet its vacuum step lies 0.26 ± 0.05 V from that of the stack with no layer, for an unknown cause. So the zero of these shifts is unsure by about that much, and those from the blank were mostly more negative than the measured ones.", "threshold_shift_of_all_cells_V": {"mean": -0.662, "standard_error": 0.074, "cells": 127, "mean_from_the_stack_with_no_layer": -0.394}, "r2SCAN": {"vacuum_step_hafnia_less_silica_eV": -0.61, "slab_gap_eV": 2.848, "highest_filled_state_shares": {"O": 0.95, "Si": 0.0, "Hf": 0.05, "In": 0.0, "Li": 0.0}, "lowest_empty_state_shares": {"O": 0.53, "Si": 0.06, "Hf": 0.04, "In": 0.36, "Li": 0.02}, "threshold_shift_V": -0.813, "largest_force_left_eV_per_angstrom": 0.301, "dopants": {"In": {"effective_coordination_number": 4.43, "oxygen_bond_angstrom": 2.093, "share_of_its_oxygens_on_Si": 0.33, "share_of_its_oxygens_on_Hf": 0.72}, "Li": {"effective_coordination_number": 3.28, "oxygen_bond_angstrom": 2.0, "share_of_its_oxygens_on_Si": 0.53, "share_of_its_oxygens_on_Hf": 0.67}}, "Si_O_Si_bridges": 41, "oxygens_on_one_Si": 14, "O_O_bonds": 0}, "structure_from_the_learned_potentials": {"cell_angstrom": [10.5, 10.5, 28.0], "elements": "O O Si O O O O O O Si Si O Si Si Si O O O Si O O O Si O O O Si Si O O Si O O O Si O Si O O Si O O O O O Si O Si O Si Si O O Si Si Si O O O O O Si O O O O Si Si O O O O Hf Hf O Hf O O Hf O Hf O O Hf Hf O Hf O Hf O O O O O O Hf O O O O O Hf O Hf O O Hf Hf O O Hf O O O O O O O O O Hf O O O O Hf O O Hf Hf Hf O O Hf O Hf Hf O O O O O Hf O In O Li Li Li O O O O In In In O O Li O", "tags": "1000010001111101010001000001111010010001110111011001110010010001001010101112121211112221212222111111221111212121222121221211221211112222222211221111111111111111", "positions_angstrom": [[5.249, 4.458, 10.069], [2.27, 1.735, 8.311], [4.449, 5.534, 6.113], [8.019, 7.15, 5.121], [8.524, 3.012, 6.345], [0.69, 4.501, 10.481], [5.318, 6.712, 5.372], [0.569, 9.319, 8.561], [6.514, 10.289, 7.611], [2.992, 0.816, 9.438], [4.166, 5.695, 13.651], [5.822, 8.52, 9.606], [4.134, 1.18, 13.814], [10.215, 0.69, 13.971], [6.81, 8.898, 8.428], [3.742, 2.178, 15.048], [5.598, 1.404, 5.748], [8.324, 9.132, 9.072], [6.651, 0.181, 6.013], [6.735, 7.722, 7.318], [9.37, 0.597, 7.764], [4.944, 1.925, 12.566], [8.494, 4.187, 7.458], [1.124, 5.967, 8.236], [9.398, 8.479, 6.812], [2.342, 7.92, 7.09], [1.857, 1.486, 6.723], [9.585, 4.408, 9.982], [4.459, 1.158, 9.999], [1.794, 8.342, 12.835], [1.768, 1.426, 12.232], [7.057, 4.287, 8.158], [1.002, 7.343, 15.117], [2.818, 5.676, 6.019], [5.484, 4.293, 8.503], [2.821, 0.53, 13.125], [4.62, 2.615, 6.246], [8.17, 0.663, 5.576], [8.886, 5.684, 7.042], [5.545, 8.501, 11.204], [5.585, 4.85, 13.244], [3.034, 5.957, 12.503], [1.88, 10.378, 6.491], [3.955, 8.162, 11.329], [2.006, 1.04, 10.691], [0.737, 6.039, 9.775], [4.791, 5.529, 7.708], [2.633, 7.424, 11.837], [5.778, 10.058, 11.672], [1.972, 9.331, 7.724], [1.638, 6.504, 6.77], [8.538, 3.874, 11.035], [0.236, 0.958, 12.455], [1.438, 8.681, 14.398], [9.27, 1.555, 6.441], [6.573, 7.714, 5.699], [9.584, 6.061, 9.766], [0.367, 1.914, 6.164], [4.869, 4.063, 5.513], [6.811, 1.91, 10.857], [4.868, 2.918, 7.847], [9.285, 6.987, 6.159], [3.149, 9.836, 8.716], [1.717, 0.417, 17.225], [9.59, 3.572, 8.486], [6.321, 9.27, 5.226], [5.495, 1.081, 11.233], [9.541, 9.507, 8.068], [0.307, 1.843, 14.945], [3.066, 2.214, 5.926], [1.641, 7.051, 10.602], [0.346, 6.641, 5.768], [7.156, 0.233, 15.086], [6.922, 6.884, 17.431], [3.351, 0.349, 19.23], [3.189, 0.546, 21.342], [6.603, 8.334, 18.923], [8.439, 9.637, 20.863], [4.849, 9.323, 18.787], [6.688, 7.232, 22.877], [8.579, 4.586, 18.732], [8.65, 5.558, 17.0], [10.078, 0.033, 19.153], [5.364, 3.768, 15.571], [10.188, 5.793, 21.353], [3.185, 4.419, 22.827], [8.442, 3.129, 22.45], [4.662, 7.141, 14.208], [4.94, 8.38, 22.447], [2.766, 9.15, 15.179], [1.44, 6.909, 21.061], [4.937, 1.664, 21.056], [4.939, 6.912, 21.059], [3.187, 9.67, 22.81], [1.323, 5.4, 16.93], [8.296, 9.582, 18.621], [4.784, 10.426, 17.018], [8.507, 8.086, 17.384], [8.751, 6.497, 14.302], [10.35, 5.229, 19.258], [10.187, 7.232, 22.876], [3.189, 5.792, 21.353], [6.631, 0.4, 19.194], [1.424, 9.67, 18.732], [1.773, 2.948, 16.914], [4.805, 7.662, 17.149], [6.688, 5.796, 21.35], [1.642, 4.277, 18.665], [10.193, 1.979, 22.87], [8.582, 2.776, 18.113], [8.439, 8.383, 22.448], [7.955, 0.232, 16.892], [8.444, 4.388, 20.87], [1.443, 1.663, 21.051], [1.434, 9.635, 20.863], [6.646, 2.227, 15.391], [6.691, 9.675, 22.819], [6.486, 7.495, 11.992], [4.944, 9.636, 20.864], [10.194, 4.421, 22.828], [3.271, 1.594, 17.599], [3.189, 1.976, 22.877], [6.838, 5.612, 19.028], [3.553, 4.717, 14.807], [4.934, 4.385, 20.871], [4.938, 3.128, 22.452], [5.073, 3.041, 17.425], [6.689, 4.422, 22.821], [4.642, 8.858, 15.546], [1.728, 3.361, 14.934], [10.122, 6.05, 15.606], [6.702, 8.703, 15.211], [8.437, 6.912, 21.059], [10.191, 0.544, 21.344], [6.689, 1.982, 22.873], [1.439, 8.379, 22.448], [6.689, 0.546, 21.345], [3.191, 7.229, 22.879], [10.188, 9.673, 22.818], [8.44, 1.663, 21.057], [3.09, 5.557, 19.078], [0.77, 8.127, 17.831], [1.442, 3.128, 22.449], [1.439, 4.384, 20.868], [6.508, 3.911, 11.535], [3.123, 8.39, 18.991], [1.065, 4.529, 12.429], [0.232, 1.501, 16.861], [4.504, 4.077, 19.095], [6.192, 5.496, 15.945], [0.42, 4.67, 14.377], [0.248, 9.755, 14.468], [8.609, 0.587, 13.879], [6.87, 6.943, 13.943], [6.828, 1.86, 17.718], [2.482, 7.0, 17.591], [1.959, 2.919, 12.837], [2.988, 2.868, 19.08], [8.33, 1.654, 9.856], [5.164, 0.049, 14.335]]}, "structure_after_r2SCAN": {"cell_angstrom": [10.5, 10.5, 28.0], "elements": "O O Si O O O O O O Si Si O Si Si Si O O O Si O O O Si O O O Si Si O O Si O O O Si O Si O O Si O O O O O Si O Si O Si Si O O Si Si Si O O O O O Si O O O O Si Si O O O O Hf Hf O Hf O O Hf O Hf O O Hf Hf O Hf O Hf O O O O O O Hf O O O O O Hf O Hf O O Hf Hf O O Hf O O O O O O O O O Hf O O O O Hf O O Hf Hf Hf O O Hf O Hf Hf O O O O O Hf O In O Li Li Li O O O O In In In O O Li O", "tags": "1000010001111101010001000001111010010001110111011001110010010001001010101112121211112221212222111111221111212121222121221211221211112222222211221111111111111111", "positions_angstrom": [[5.266, 4.417, 10.069], [2.27, 1.735, 8.311], [4.449, 5.534, 6.113], [8.019, 7.15, 5.121], [8.524, 3.012, 6.345], [0.763, 4.273, 10.446], [5.318, 6.712, 5.372], [0.569, 9.319, 8.561], [6.514, 10.289, 7.611], [2.95, 0.803, 9.472], [4.121, 5.139, 13.581], [5.794, 8.51, 9.577], [3.775, 0.631, 13.929], [10.046, 0.197, 13.913], [6.81, 8.898, 8.428], [3.361, 1.494, 15.261], [5.598, 1.404, 5.748], [8.327, 9.076, 9.06], [6.651, 0.181, 6.013], [6.735, 7.722, 7.318], [9.37, 0.597, 7.764], [4.573, 1.543, 12.811], [8.494, 4.187, 7.458], [1.124, 5.967, 8.236], [9.398, 8.479, 6.812], [2.342, 7.92, 7.09], [1.857, 1.486, 6.723], [9.636, 4.188, 10.024], [4.392, 1.148, 10.14], [1.891, 7.96, 12.814], [1.551, 1.167, 12.26], [7.057, 4.287, 8.158], [0.676, 6.765, 14.776], [2.818, 5.676, 6.019], [5.484, 4.293, 8.503], [2.455, 0.115, 13.151], [4.62, 2.615, 6.246], [8.17, 0.663, 5.576], [8.886, 5.684, 7.042], [5.55, 8.321, 11.161], [5.624, 4.6, 13.076], [2.994, 5.511, 12.441], [1.88, 10.378, 6.491], [4.048, 7.737, 11.331], [1.898, 0.951, 10.703], [0.767, 5.83, 9.783], [4.791, 5.529, 7.708], [2.709, 7.024, 11.826], [5.604, 9.852, 11.741], [1.972, 9.331, 7.724], [1.638, 6.504, 6.77], [8.648, 3.553, 11.11], [-0.014, 0.667, 12.388], [1.297, 8.136, 14.316], [9.27, 1.555, 6.441], [6.573, 7.714, 5.699], [9.613, 5.856, 9.907], [0.367, 1.914, 6.164], [4.869, 4.063, 5.513], [6.689, 1.718, 11.364], [4.868, 2.918, 7.847], [9.285, 6.987, 6.159], [3.149, 9.836, 8.716], [1.446, -0.535, 17.228], [9.59, 3.572, 8.486], [6.321, 9.27, 5.226], [5.307, 0.915, 11.464], [9.541, 9.507, 8.068], [0.051, 1.294, 14.958], [3.066, 2.214, 5.926], [1.706, 6.817, 10.577], [0.346, 6.641, 5.768], [6.972, -0.36, 14.93], [6.807, 5.922, 17.429], [3.129, -0.617, 19.172], [3.031, -0.449, 21.296], [6.483, 7.424, 18.819], [8.281, 8.642, 20.817], [4.702, 8.437, 18.752], [6.53, 6.237, 22.83], [8.384, 3.587, 18.723], [8.476, 4.666, 17.067], [9.92, -1.058, 19.069], [5.067, 2.97, 15.658], [10.03, 4.798, 21.307], [3.027, 3.424, 22.781], [8.284, 2.134, 22.403], [4.549, 6.573, 14.208], [4.782, 7.385, 22.401], [2.563, 8.475, 15.257], [1.282, 5.914, 21.015], [4.779, 0.669, 21.01], [4.781, 5.916, 21.012], [3.029, 8.675, 22.764], [1.525, 4.463, 16.725], [8.115, 8.701, 18.49], [4.631, 9.686, 17.045], [8.428, 7.201, 17.226], [8.406, 5.947, 14.62], [10.19, 4.251, 19.17], [10.029, 6.236, 22.83], [3.031, 4.798, 21.307], [6.455, -0.555, 19.142], [1.257, 8.597, 18.634], [1.349, 2.045, 17.04], [4.665, 6.926, 17.059], [6.53, 4.801, 21.304], [1.491, 3.371, 18.648], [10.035, 0.984, 22.824], [8.28, 1.801, 18.075], [8.281, 7.388, 22.402], [7.727, -0.602, 16.745], [8.286, 3.393, 20.824], [1.285, 0.668, 21.005], [1.276, 8.64, 20.817], [6.411, 1.533, 15.384], [6.533, 8.68, 22.773], [6.621, 7.375, 11.86], [4.786, 8.641, 20.818], [10.036, 3.426, 22.781], [2.967, 0.7, 17.579], [3.031, 0.981, 22.83], [6.685, 4.671, 19.034], [3.516, 4.033, 14.609], [4.776, 3.39, 20.824], [4.78, 2.134, 22.405], [4.796, 2.159, 17.466], [6.531, 3.427, 22.775], [4.475, 8.23, 15.501], [1.4, 2.937, 15.152], [9.879, 5.695, 15.844], [6.496, 8.192, 14.994], [8.279, 5.917, 21.013], [10.033, -0.451, 21.297], [6.531, 0.987, 22.826], [1.281, 7.384, 22.402], [6.531, -0.449, 21.298], [3.033, 6.234, 22.833], [10.03, 8.678, 22.772], [8.282, 0.668, 21.01], [2.987, 4.615, 19.053], [0.745, 7.011, 17.564], [1.284, 2.133, 22.403], [1.281, 3.389, 20.822], [6.587, 3.768, 11.415], [2.995, 7.435, 18.964], [0.925, 4.275, 12.618], [0.018, 0.648, 16.821], [4.315, 3.12, 19.084], [5.866, 4.619, 16.161], [0.028, 4.168, 14.608], [0.127, 9.251, 14.283], [8.431, 0.083, 13.696], [6.775, 6.549, 13.701], [6.501, 0.925, 17.685], [2.647, 6.035, 17.486], [1.679, 2.594, 12.983], [2.775, 1.932, 19.095], [8.583, 1.366, 11.807], [4.834, -0.519, 14.351]]}, "run_times": ["melt and quench of 2 cells with the learned potential PET-MAD, 64 runs (160 atoms): 4,083 to 8,524 s each on 4 vCPUs (AMD EPYC).", "r²SCAN relaxation, 127 runs (160 atoms): 105 to 904 s each on 16 vCPUs (AMD EPYC, Intel Xeon).", "HSE06 single point, 4 runs (160 atoms): 442 to 1,433 s each on 16 vCPUs (AMD EPYC, Intel Xeon)."]}